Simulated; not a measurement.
{"formula": "Rb4MnAs2S8", "space_group": "P-1", "property": "electric field gradients and quadrupole couplings", "method": {"name": "r²SCAN+rVV10", "program": "dft", "known_error": "In our tests on 74 crystals, none a known magnet or with a U, 83 quadrupole couplings lay typically 10% from the measured ones, but small ones can be far off, and in four salts with nearly degenerate d orbitals Fe's Mössbauer splittings were mostly 1.6 to 3 times too large."}, "notes": ["The gradients are for atoms at rest. Vzz is the tensor's principal value of largest size. A coupling is the size of eQVzz/h, for the isotope's tabulated quadrupole moment Q (Stone, IAEA, INDC(NDS)-0833, 2021). A site's number counts its element's sites in the structure's order.", "The gradients are those of the magnetic state, whose order, uneven filling of the orbitals or slight distortion can give a site a gradient or an asymmetry that the structure's symmetry forbids. Where it makes a site's atoms differ, the largest is given. An NQR line leaves out the hyperfine field of that order, which would split it.", "The remaining notes are on the crystal's structure and ground state.", "Without a U, the gap in r²SCAN+rVV10 of a compound with moments on an open d shell can be several times too narrow.", "r²SCAN+rVV10 can choose the wrong magnetic order, or give one to a crystal that really has none."], "caution": "Some of these results are doubtful; see the notes after them.", "values": {"sites": {"Rb1": {"Vzz_1e21_V_per_m2": 2.49, "asymmetry": 0.92, "isotope": "87Rb", "quadrupole_coupling_size_MHz": 8.02, "highest_NQR_line_MHz": 4.54}, "Rb2": {"Vzz_1e21_V_per_m2": 4.21, "asymmetry": 0.78, "isotope": "87Rb", "quadrupole_coupling_size_MHz": 13.6, "highest_NQR_line_MHz": 7.45}, "Rb3": {"Vzz_1e21_V_per_m2": -4.46, "asymmetry": 0.51, "isotope": "87Rb", "quadrupole_coupling_size_MHz": 14.4, "highest_NQR_line_MHz": 7.51}, "Rb4": {"Vzz_1e21_V_per_m2": -1.76, "asymmetry": 0.64, "isotope": "87Rb", "quadrupole_coupling_size_MHz": 5.68, "highest_NQR_line_MHz": 3.02}, "Mn": {"Vzz_1e21_V_per_m2": 1.7, "asymmetry": 0.5, "isotope": "55Mn", "quadrupole_coupling_size_MHz": 13.5, "highest_NQR_line_MHz": 3.89}, "As1": {"Vzz_1e21_V_per_m2": -3.26, "asymmetry": 0.68, "Vzz_axis": "towards a neighbouring S", "isotope": "75As", "quadrupole_coupling_size_MHz": 24.5, "highest_NQR_line_MHz": 13.2}, "As2": {"Vzz_1e21_V_per_m2": -3.75, "asymmetry": 0.8, "Vzz_axis": "towards a neighbouring S", "isotope": "75As", "quadrupole_coupling_size_MHz": 28.2, "highest_NQR_line_MHz": 15.5}, "S1": {"Vzz_1e21_V_per_m2": 22.4, "asymmetry": 0.04, "isotope": "33S", "quadrupole_coupling_size_MHz": 37.6, "highest_NQR_line_MHz": 18.8}, "S2": {"Vzz_1e21_V_per_m2": 20.6, "asymmetry": 0.28, "isotope": "33S", "quadrupole_coupling_size_MHz": 34.5, "highest_NQR_line_MHz": 17.5}, "S3": {"Vzz_1e21_V_per_m2": 19.0, "asymmetry": 0.19, "isotope": "33S", "quadrupole_coupling_size_MHz": 31.8, "highest_NQR_line_MHz": 16.0}, "S4": {"Vzz_1e21_V_per_m2": 20.2, "asymmetry": 0.24, "isotope": "33S", "quadrupole_coupling_size_MHz": 33.9, "highest_NQR_line_MHz": 17.1}, "S5": {"Vzz_1e21_V_per_m2": 20.5, "asymmetry": 0.22, "isotope": "33S", "quadrupole_coupling_size_MHz": 34.3, "highest_NQR_line_MHz": 17.3}, "S6": {"Vzz_1e21_V_per_m2": 23.1, "asymmetry": 0.09, "isotope": "33S", "quadrupole_coupling_size_MHz": 38.7, "highest_NQR_line_MHz": 19.4}, "S7": {"Vzz_1e21_V_per_m2": 19.9, "asymmetry": 0.21, "isotope": "33S", "quadrupole_coupling_size_MHz": 33.5, "highest_NQR_line_MHz": 16.9}, "S8": {"Vzz_1e21_V_per_m2": 21.1, "asymmetry": 0.09, "isotope": "33S", "quadrupole_coupling_size_MHz": 35.5, "highest_NQR_line_MHz": 17.8}}}, "structure": {"cell": {"a": 9.017, "b": 9.115, "c": 11.07, "alpha": 105.99, "beta": 103.66, "gamma": 93.1}, "sites": [["Rb", "2i", 0.0689, 0.4846, 0.2499], ["Rb", "2i", 0.237, 0.0211, 0.0419], ["Rb", "2i", 0.3818, 0.3177, 0.882], ["Rb", "2i", 0.4001, 0.2617, 0.4822], ["Mn", "2i", 0.1511, 0.8621, 0.5728], ["As", "2i", 0.0473, 0.8878, 0.2706], ["As", "2i", 0.3664, 0.6879, 0.7581], ["S", "2i", 0.0153, 0.2634, 0.9231], ["S", "2i", 0.0269, 0.1241, 0.2717], ["S", "2i", 0.1034, 0.1691, 0.6149], ["S", "2i", 0.1921, 0.5838, 0.5744], ["S", "2i", 0.2734, 0.8676, 0.3843], ["S", "2i", 0.2811, 0.6689, 0.9186], ["S", "2i", 0.4053, 0.9277, 0.7558], ["S", "2i", 0.425, 0.4195, 0.2364]], "relaxed_in": "r²SCAN+rVV10", "starting_structure": "a calculated one from the Materials Project"}, "ground_state": {"method": "r²SCAN+rVV10", "program": "dft", "energy_above_hull_meV_per_atom": 7, "magnetic_order": "antiferromagnetic"}, "notes_on_the_results": {"notes": ["By Löwdin's projections, As1's p orbital along the axis of Vzz holds 0.92 electrons, and the two across it 0.93 each on average; As2's p orbital along the axis of Vzz holds 0.93 electrons, and the two across it 0.92 each on average. These counts move charge from anions to cations, so they compare only between sites with like neighbours, and to about 0.03 electron. In our tests an imbalance of under 0.2 electron followed the gradient poorly.", "Where the asymmetry is near 1, Vzz's sign and axis say little."]}, "run_times": {"this_property": ["r²SCAN+rVV10 single point with electric field gradients (60 atoms, 24 k-points, spin-polarised): 5.3 min on 16 vCPUs (Intel Xeon).", "r²SCAN+rVV10 single point (60 atoms, 24 k-points, spin-polarised): 9.0 min on 16 vCPUs (Intel Xeon).", "Together these used 3.8 vCPU-hours."]}}